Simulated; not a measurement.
{"formula": "ZrNiRhAl", "space_group": "F-43m", "property": "relaxed structure and formation energy", "method": {"name": "r²SCAN", "program": "dft", "known_error": "On magnetic metals in our tests, it missed measured formation enthalpies by 0.08 eV per atom and volumes by 2% on average. Its competing phases and elements may have used any of our builds. Put on one zero, their energies agreed within 0.13 meV per atom in nine of ten, but about one magnetic run in fifty ended in another state."}, "notes": ["A learned potential took the relaxation's first steps, and DFT finished it. No distortion of lower symmetry was looked for, except any that an order of spins or orbitals brings, so the crystal may be unstable against one.", "The hull is built from a list of measured and predicted phases of these elements, in the same method. Most of those were relaxed by a learned potential and then loosely by DFT, which in a few left the potential's cell as it was.", "In our tests the cohesive energies of 22 transition metals missed by 0.4 eV per atom on average, and a compound carries its elements' errors in proportion.", "The formation energy is relative to ω-Zr (lower in r²SCAN than its usual form), ferromagnetic fcc Ni, fcc Rh and fcc Al.", "Our list of phases has no other structure of this formula, so none was compared."], "caution": "Some of these results are doubtful; see the notes after them.", "values": {"formation_energy_eV_per_atom": -0.785, "energy_above_hull_meV_per_atom": 57, "cohesive_energy_eV_per_atom": 5.63, "band_gap_eV": 0.0, "states_at_fermi_level_per_eV_per_atom": 0.22, "unenhanced_sommerfeld_coefficient_mJ_per_K2_per_mol_of_atoms": 0.52, "density_g_per_cm3": 7.76, "volume_Å3_per_atom": 14.97, "magnetic_order": "antiferromagnetic", "kind_of_order_is_decided_in_this_method": true, "net_moment_μB_per_formula_unit": 0.0, "dimensions_of_bonding": 3, "is_polar": false, "nearest_neighbours_Å": {"Ni–Al": 2.69, "Zr–Ni": 2.69, "Zr–Rh": 2.69}, "neighbours": {"Zr": "4 Ni at 2.69 Å, 4 Rh at 2.69 Å and 6 Al at 3.11 Å", "Ni": "4 Zr at 2.69 Å, 4 Al at 2.69 Å and 6 Rh at 3.11 Å", "Rh": "4 Zr at 2.69 Å, 4 Al at 2.69 Å and 6 Ni at 3.11 Å", "Al": "4 Ni at 2.69 Å, 4 Rh at 2.69 Å and 6 Zr at 3.11 Å"}, "lowest_mixture_of_other_formulas": [{"formula": "Ni2ZrAl", "space_group": "P6_3/mmc", "share_of_atoms": 0.5, "formation_energy_eV_per_atom": -0.639, "structure_is_from": "OQMD"}, {"formula": "Rh2ZrAl", "space_group": "I4/mmm", "share_of_atoms": 0.5, "formation_energy_eV_per_atom": -1.044, "structure_is_from": "OQMD"}], "energy_above_that_mixture_meV_per_atom": 57}, "structure": {"cell": {"a": 6.21}, "sites": [["Zr", "4a", 0, 0, 0], ["Ni", "4c", 0.25, 0.25, 0.25], ["Rh", "4d", 0.75, 0.75, 0.75], ["Al", "4b", 0.5, 0.5, 0.5]], "relaxed_in": "r²SCAN", "before_relaxation": {"source": "a calculated one from the Open Quantum Materials Database", "space_group": "F-43m", "cell": {"a": 6.252}, "sites": [["Zr", "4a", 0, 0, 0], ["Ni", "4c", 0.25, 0.25, 0.25], ["Rh", "4d", 0.75, 0.75, 0.75], ["Al", "4b", 0.5, 0.5, 0.5]]}}, "notes_on_the_results": {"notes": ["The states at the Fermi level are averaged over about 0.1 eV. Its bands overlap so little that this average may be what gives it most of them, so they and the Sommerfeld coefficient are only rough.", "Only some starts reach its moments, and DFT often gives such a metal moments that the real one lacks, so this one's may not be real.", "It has no gap, as the valence and conduction bands overlap, by at least 0.06 eV."]}, "run_times": {"relaxation_and_ground_state": ["The learned potential PET-OMat, first guess at the structure, which DFT may not use (4 atoms): 8 s on 4 vCPUs (AMD EPYC).", "r²SCAN single point, 8 runs: from 5 s (4 atoms, 8×8×8 k-mesh, light settings) to 15 s (8 atoms, 256 k-points, spin-polarised, light settings) on 4 vCPUs (AMD EPYC), summing to 70 s.", "r²SCAN single point (8 atoms, 864 k-points, spin-polarised): 11 s on 16 vCPUs (AMD EPYC).", "r²SCAN relaxation, 5 runs (4 atoms): from 9 s (9×9×9 k-mesh, spin-polarised, 2 steps) to 17 s (9×9×9 k-mesh, spin-polarised, 4 steps) on 4 vCPUs (AMD EPYC), summing to 65 s.", "r²SCAN single point with band energies, 3 runs (8 atoms, 864 k-points, spin-polarised): from 12 s (bands at 22 k-points) to 29 s (bands at 663 k-points) on 16 vCPUs (AMD EPYC), summing to 61 s.", "Together these used 29 vCPU-minutes."]}}